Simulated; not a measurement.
{"formula": "Cs4Tl2O", "space_group": "R-3m", "property": "band gap", "method": {"name": "HSE06, without phonons or spin–orbit coupling", "program": "dft", "known_error": "In our tests HSE06 and r²SCAN disagreed on which magnets are half-metals, as on Co₂MnSi and Co₂FeSi, and we have no test of one spin's gap against measurement."}, "notes": ["HSE06 exaggerates a metal's splitting of the spins, and can make a half-metal of one that really has no such gap, or no moments.", "The calculation keeps the crystal's symmetry, so it could miss a gap that needs orbitals or charges to order, or atoms to pair.", "The remaining notes are on the crystal's structure and ground state.", "The ground state's two gaps alone don't show whether spin–orbit coupling has inverted the bands."], "caution": "The crystal's structure or ground state is in some doubt; see the notes after the results.", "structure": {"cell": {"a": 12.147, "c": 20.466}, "sites": [["Cs", "18h", 0.1024, 0.8976, 0.9141], ["Cs", "18h", 0.1102, 0.8898, 0.2576], ["Tl", "18h", 0.0885, 0.9115, 0.564], ["O", "3a", 0, 0, 0], ["O", "6c", 0, 0, 0.1788]], "relaxed_in": "r²SCAN", "starting_structure": "a calculated one from the Materials Project"}, "values": {"band_gap_eV": 0.0, "gap_of_one_spin_eV": 0.67}, "ground_state": {"method": "r²SCAN", "program": "dft", "energy_above_hull_meV_per_atom": 2, "band_gap_eV": 0.0, "band_gap_with_spin_orbit_eV": 0.26, "magnetic_order": "ferromagnetic", "kind_of_order_is_decided_in_this_method": false}, "notes_on_the_results": {"notes": ["It is a half-metal in HSE06: the majority spin has a gap of 0.67 eV, with the Fermi level about 0.2 eV above the gap's lower edge.", "In r²SCAN it is a half-metal too.", "The remaining notes are on the crystal's structure and ground state.", "The magnetic order is undecided, since a rougher run with opposed spins, which are slight within the atomic spheres, ended near or below parallel spins and wasn't followed up. DFT often gives a metal weak moments that the real one lacks, so this one's may not be real.", "The moments vanish in a run with spin–orbit coupling, so the magnetic order that is given may exist only without it."]}, "run_times": {"this_property": ["HSE06 single point with band energies (21 atoms, 3×3×3 k-mesh, bands at 4 k-points, spin-polarised): 7.3 min on 32 vCPUs (AMD EPYC)."]}}